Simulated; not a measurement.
{"material": "amorphous Hf₅₈Al₄₂ oxide", "family": "amorphous high-κ oxides", "design": {"base": "Al", "second": "Hf", "second_percent": 58, "third": null, "third_percent": 0, "fourth": null, "fourth_percent": 0, "nitrogen": 0}, "nominal_atomic_percent": {"Al": 15.05, "Hf": 20.79, "O": 64.16}, "method": "The learned potential PET-MAD-S 1.6 cooled 6 melts of about 101 atoms (starting temperature 4000 to 4400 K) at 87 to 97 K/ps, with its pressure corrected to DFT's, to 45% of their starting temperature, and then to 300 K in a few ps. r²SCAN+rVV10 then relaxed each glass's atoms and volume at 0 K. Springs kept the hot anions from pairing. So fast a quench leaves more disorder than a real glass has, and the composition may really crystallise or unmix. VASP then calculated the cells in r²SCAN+rVV10 at one k-point, without spin. A cell counts as relaxed if no force is over 0.15 eV/Å. A learned potential proposes how the ions follow a strain or a field, and directions in which it slides are pinned. That can leave one cell's modulus a fifth too high. The moduli are Voigt's averages, an upper bound. Neighbours are counted within 1.32 times the cation's usual distance to its three nearest anions, and their means are over the cations. The mean bond length averages each kind of bond's median. The formation energy is from the elements' crystals and molecules, whose runs had their own cutoff and k-meshes, with no correction. The electrons' responses are plain r²SCAN's. The spectrum is of independent electrons on a finer mesh, with the empty bands raised by HSE06's shift. Tauc's line is fitted where α is 30,000 to 200,000 per cm, and no gap is given where it ends well below the cells' lowest transitions. The index is at 633 nm, from ε∞ in a finite field, with that spectrum's dispersion.", "check_against_measurements": {"summary": "Against measurements on dense films and bulk glasses of oxides and oxynitrides, this method's mean error, and its root-mean-square error in a change, were: density 1% low and 5% (45 cases); Young's modulus 18% low and 21% (29 cases); index 1% high and 3% (34 cases); dielectric constant κ 3% low and 37% (76 cases); Tauc gap 13% low and 23% (31 cases, and 1 with no value). Over amorphous materials of all sorts, they were 1% high and 2% for 50 bond lengths, and 1% high and 13% for 53 coordination numbers. No formation energy or thermal conductivity was compared.", "properties": {"density": {"bar": "met", "least_change_taken_as_resolved": "12%"}, "Young's modulus": {"bar": "missed, with an error in a change of 21% (23% among films), against a bar of 11% and 64% for predicting no change", "least_change_taken_as_resolved": "26%"}, "refractive index": {"bar": "missed, with an error in a change of 4.1% among films, against a bar of 3.5% and 19% for predicting no change", "least_change_taken_as_resolved": "7%"}, "dielectric constant κ": {"bar": "missed, with an error in a change of 37% (45% among films), against a bar of 15% and 90% for predicting no change", "least_change_taken_as_resolved": "57%"}, "Tauc gap": {"bar": "missed, with an error in a change of 23%, against a bar of 9% and 39% for predicting no change", "least_change_taken_as_resolved": "26%"}, "mean bond length": {"bar": "missed, with an error in a change of 2.7% among films, against a bar of 2% and 22% for predicting no change", "least_change_taken_as_resolved": "4%"}, "mean coordination number": {"bar": "missed, with an error in a change of 13% (15% among films), against a bar of 10% and 69% for predicting no change", "least_change_taken_as_resolved": "17%"}}}, "density_g_per_cm3": {"mean": 7.508, "standard_error": 0.099, "cells": 6}, "youngs_modulus_gpa": {"mean": 155.589, "standard_error": 5.632, "cells": 6}, "refractive_index": {"mean": 1.969, "standard_error": 0.015, "cells": 4}, "static_dielectric_constant": {"mean": 16.113, "standard_error": 0.731, "cells": 4}, "tauc_gap_ev": {"mean": 5.729, "standard_error": 0.054, "cells": 4}, "mean_coordination": {"mean": 5.826, "standard_error": 0.075, "cells": 6}, "mean_bond_length_angstrom": {"mean": 2.012, "standard_error": 0.007, "cells": 6}, "formation_energy_ev_per_atom": {"mean": -3.533, "standard_error": 0.005, "cells": 6}, "reuss_lower_bound_on_youngs_modulus_gpa": 132.477, "neighbours": {"Al": {"O": {"number": 4.837, "median_distance_angstrom": 1.823}}, "Hf": {"O": {"number": 6.548, "median_distance_angstrom": 2.114}}, "O": {"Al": {"number": 1.141, "median_distance_angstrom": 1.823}, "Hf": {"number": 2.115, "median_distance_angstrom": 2.114}}}, "spectrum": {"note": "Near and below the gap it includes the defect states that so fast a quench leaves.", "photon_energy_ev": [4.7, 5.2, 5.7, 6.2, 6.7, 7.2, 7.7, 8.2, 8.7], "epsilon_2": [0.0, 0.0, 0.033, 0.267, 0.988, 2.17, 3.327, 3.984, 4.252]}, "notes_on_the_results": {"remarks": ["HSE06's highest filled and lowest empty levels at Γ, which may be a defect's, lie 5.56, 5.78, 5.43, 5.49 eV apart in the cells. It puts the six levels on each side of the gap 1.14 eV further apart, on average, than r²SCAN does.", "Tauc's line is fitted to the cells' mean r²SCAN spectrum of independent electrons, raised by that much, where α is 30,000 to 200,000 cm⁻¹. α first reaches 10,000 cm⁻¹ at 5.85 eV and 100,000 cm⁻¹ at 6.60 eV.", "The cells' own indices are 1.959, 1.961, 1.942, 2.012, and those cells' mean density is 7.538 g/cm³."]}, "run_times": ["melt and quench on the learned potential PET-MAD-S 1.6 (with VASP's single points, to correct its pressure), 4 runs (98 to 103 atoms): 2,919 to 6,478 s each on 4 vCPUs (AMD EPYC, Intel Xeon).", "r²SCAN+rVV10 relaxation in VASP, 6 runs (98 to 103 atoms): 214 to 1,431 s each on 16 vCPUs (AMD EPYC, Intel Xeon).", "r²SCAN response to a field in VASP, 4 runs (98 to 103 atoms): 679 to 1,940 s each on 16 vCPUs (AMD EPYC).", "r²SCAN+rVV10 force constants in VASP, 4 runs (98 to 103 atoms): 515 to 835 s each on 16 vCPUs (AMD EPYC, Intel Xeon).", "r²SCAN+rVV10 elastic constants in VASP, 6 runs (98 to 103 atoms): 656 to 1,142 s each on 16 vCPUs (AMD EPYC, Intel Xeon).", "HSE06 levels in VASP, 4 runs (98 to 103 atoms): 139 to 243 s each on 16 vCPUs (AMD EPYC, Intel Xeon).", "r²SCAN optical spectrum in VASP, 4 runs (98 to 103 atoms): 424 to 606 s each on 16 vCPUs (AMD EPYC, Intel Xeon).", "melt and quench on the learned potential PET-MAD-S 1.6, 2 runs (103 atoms): 4,311 to 4,903 s each on 4 vCPUs (Intel Xeon)."]}